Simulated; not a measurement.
{"formula": "SrCrF5", "space_group": "C2/c", "property": "phonon spectrum", "method": {"name": "harmonic phonons by finite displacements in r²SCAN+U", "program": "The DFT code for the forces and phonopy 4.13 for the interpolation, with our own scripts for the force constants and sums", "known_error": "In our tests of r²SCAN on magnetic insulators, mostly with a U, the highest optical frequency at Γ, without any longitudinal shift, was typically 1% from the measured one and at worst 35% (17 crystals), and the entropy, which lacks the spins' part, up to 22% too low (4)."}, "notes": ["The force constants are from frozen waves at 6 distinct wavevectors, on a superlattice that is at least 11 Å across.", "The LO–TO splitting is from Born charges and ε∞ found by perturbation theory with PBEsol+U, on the crystal as relaxed in PBEsol+U, with a U of 2.8 eV on Cr, so the longitudinal modes and the highest frequency are less sure than the rest.", "The optical frequencies at Γ are without the shift of the longitudinal modes.", "The sums over the modes are given whether or not the crystal survives to each temperature, and leave out anharmonicity, thermal expansion and the spins' part.", "An instability between the calculated wavevectors could be missed, as could a weak one to a uniform strain.", "The Debye temperature is that of a Debye spectrum with the same mean frequency, and can lie far from the usual one, which rests on the sound waves.", "The dispersion's lines are in the reciprocal axes of the conventional cell, and run from Γ up to the wave that doubles the primitive cell. A point with * is interpolated, which is least sure for the lowest branches, and can make a real mode imaginary. At ζ = 0 the longitudinal modes have their shift for that direction.", "Wavevectors q are in the reciprocal axes of the conventional cell.", "The remaining notes are on the crystal's structure and ground state.", "In our tests on five chlorides and bromides, the gap in r²SCAN with a U was up to 1.5 eV too narrow. We have tested no fluoride, whose gap may be several eV too narrow.", "r²SCAN+U can choose the wrong magnetic order, or give one to a crystal that really has none."], "caution": "The crystal's structure or ground state is in some doubt; see the notes after the results.", "values": {"has_imaginary_modes": false, "highest_frequency_cm-1": 685, "optical_frequencies_at_gamma_cm-1": [32, 50, 52, 112, 118, 126, 138, 147, 147, 159, 174, 185, 187, 200, 208, 220, 225, 232, 246, 255, 260, 263, 272, 279, 306, 308, 309, 313, 414, 456, 456, 472, 488, 504, 506, 568, 577, 592, 596], "highest_longitudinal_frequency_at_gamma_cm-1": 685, "frequencies_at_zone_boundary_cm-1": {"q = (1, 0, 0)": [26, 46, 47, 54, 68, 77, 113, 121, 131, 141, 144, 146, 157, 170, 172, 188, 200, 209, 218, 223, 232, 233, 252, 260, 262, 270, 285, 308, 309, 318, 328, 415, 456, 456, 488, 505, 509, 511, 589, 590, 592, 596], "q = (1/2, 1/2, 0)": [33, 54, 69, 76, 83, 84, 104, 111, 116, 138, 141, 149, 163, 167, 174, 176, 199, 204, 212, 221, 229, 251, 256, 269, 270, 275, 290, 306, 308, 317, 324, 406, 444, 456, 464, 503, 523, 540, 568, 579, 594, 650], "q = (0, 0, 1/2)": [43, 43, 72, 72, 74, 74, 113, 113, 120, 120, 143, 143, 159, 159, 188, 188, 206, 206, 229, 229, 242, 242, 257, 257, 268, 268, 296, 296, 306, 306, 368, 368, 467, 467, 499, 499, 506, 506, 590, 590, 608, 608], "q = (1/2, 1/2, 1/2)": [46, 68, 73, 73, 81, 91, 114, 118, 124, 129, 144, 146, 150, 152, 173, 179, 218, 219, 225, 227, 236, 241, 248, 250, 268, 270, 302, 304, 313, 321, 348, 353, 447, 449, 490, 493, 539, 541, 587, 592, 606, 608], "q = (1, 0, 1/2)": [58, 58, 70, 70, 88, 88, 127, 127, 133, 133, 144, 144, 150, 150, 170, 170, 209, 209, 223, 223, 229, 229, 257, 257, 268, 268, 305, 305, 311, 311, 359, 359, 466, 466, 497, 497, 509, 509, 582, 582, 612, 612]}, "dispersion_cm-1": {"(ζ, 0, 0)": {"ζ = 0": [0, 0, 0, 32, 50, 52, 112, 118, 127, 138, 147, 147, 159, 174, 187, 200, 207, 219, 222, 225, 232, 246, 255, 260, 263, 272, 279, 306, 308, 311, 313, 414, 456, 456, 472, 488, 505, 506, 577, 592, 596, 685], "ζ = 1/2*": [21, 32, 40, 55, 59, 81, 113, 116, 120, 134, 142, 154, 157, 172, 184, 193, 200, 210, 219, 225, 233, 239, 250, 260, 263, 273, 295, 306, 308, 309, 315, 415, 455, 456, 483, 501, 505, 514, 570, 573, 597, 660], "ζ = 1": [26, 46, 47, 54, 68, 77, 113, 121, 131, 141, 144, 146, 157, 170, 172, 188, 200, 209, 218, 223, 232, 233, 252, 260, 262, 270, 285, 308, 309, 318, 328, 415, 456, 456, 488, 505, 509, 511, 589, 590, 592, 596]}, "(0, ζ, 0)": {"ζ = 0": [0, 0, 0, 32, 50, 52, 112, 118, 126, 141, 147, 147, 169, 185, 187, 195, 200, 208, 220, 232, 238, 246, 255, 260, 263, 273, 280, 306, 308, 309, 313, 416, 456, 456, 472, 488, 504, 568, 577, 587, 592, 618], "ζ = 1/2*": [42, 58, 58, 65, 81, 83, 105, 118, 121, 142, 144, 147, 161, 165, 168, 183, 199, 205, 212, 221, 237, 239, 250, 269, 269, 276, 277, 308, 315, 322, 325, 406, 444, 457, 471, 486, 523, 573, 581, 588, 592, 606], "ζ = 1": [26, 46, 47, 54, 68, 77, 113, 121, 131, 141, 144, 146, 157, 170, 172, 188, 200, 209, 218, 223, 232, 233, 252, 260, 262, 270, 285, 308, 309, 318, 328, 415, 456, 456, 488, 505, 509, 511, 589, 590, 592, 596]}, "(0, 0, ζ)": {"ζ = 0": [0, 0, 0, 32, 50, 52, 118, 121, 131, 138, 147, 147, 159, 174, 187, 190, 200, 208, 220, 225, 232, 246, 255, 262, 263, 272, 279, 306, 309, 313, 345, 414, 456, 472, 488, 503, 506, 514, 577, 592, 596, 615], "ζ = 1/4*": [36, 38, 40, 48, 64, 68, 103, 122, 129, 136, 141, 148, 151, 173, 185, 190, 200, 215, 218, 231, 235, 241, 251, 262, 265, 275, 285, 304, 307, 309, 350, 396, 461, 471, 492, 503, 506, 510, 582, 593, 600, 613], "ζ = 1/2": [43, 43, 72, 72, 74, 74, 113, 113, 120, 120, 143, 143, 159, 159, 188, 188, 206, 206, 229, 229, 242, 242, 257, 257, 268, 268, 296, 296, 306, 306, 368, 368, 467, 467, 499, 499, 506, 506, 590, 590, 608, 608]}}, "density_of_states": {"bin_width_cm-1": 40, "percent_of_modes": [1, 10, 8, 12, 7, 13, 11, 10, 2, 1, 1, 6, 5, 3, 7, 2, 0]}, "mean_frequency_cm-1": 274, "mean_frequency_by_element_cm-1": {"Sr": 149, "Cr": 340, "F": 285}, "debye_temperature_of_the_mean_frequency_K": 525, "widest_gap_cm-1": 28, "branch_groups": [{"branches": 32, "range_cm-1": [0, 416], "kinetic_energy_percent": {"F": 69, "Sr": 19, "Cr": 13}}, {"branches": 10, "range_cm-1": [444, 685], "kinetic_energy_percent": {"F": 80, "Cr": 20}}], "zero_point_energy_meV_per_atom": 50.9, "vibrational_free_energy_meV_per_atom": {"50 K": 50, "100 K": 48, "200 K": 34, "298 K": 12, "600 K": -96, "1000 K": -296}, "vibrational_entropy_J_per_K_mol_atoms": {"50 K": 2.6, "100 K": 7.9, "200 K": 17.9, "298 K": 25.7, "600 K": 41.6, "1000 K": 53.9}, "isochoric_heat_capacity_J_per_K_mol_atoms": {"50 K": 4.8, "100 K": 10.9, "200 K": 17.9, "298 K": 21.0, "600 K": 23.8, "1000 K": 24.5}, "isochoric_specific_heat_at_298_K_J_per_g_K": 0.626, "mean_on_site_force_constant_N_per_m": {"Sr": 139, "Cr": 449, "F": 123}, "rms_displacement_along_one_axis_at_298_K_Å": {"Sr": 0.091, "Cr": 0.082, "F": 0.157}, "rms_displacement_along_one_axis_at_0_K_Å": {"Sr": 0.04, "Cr": 0.039, "F": 0.072}, "rms_displacement_by_axis_at_298_K_Å": {"Sr": {"a": 0.09, "b": 0.09, "c": 0.091}, "Cr": {"a": 0.084, "b": 0.081, "c": 0.079}, "F": {"a": 0.161, "b": 0.159, "c": 0.148}}}, "structure": {"cell": {"a": 9.304, "b": 6.719, "c": 7.722, "beta": 114.6}, "sites": [["Sr", "4e", 0, 0.4531, 0.25], ["Cr", "4a", 0, 0, 0], ["F", "4e", 0, 0.0628, 0.25], ["F", "8f", 0.0124, 0.282, 0.9723], ["F", "8f", 0.2209, 0.0203, 0.613]], "relaxed_in": "r²SCAN+U (U = 1 eV on Cr)", "starting_structure": "a calculated one from the Alexandria database"}, "ground_state": {"method": "r²SCAN+U", "program": "dft", "energy_above_hull_meV_per_atom": 25, "magnetic_order": "antiferromagnetic"}, "notes_on_the_results": {"notes": ["The zone's boundary is listed only where a wave doubles the cell. The softest mode there has 42% of its kinetic energy on Sr, 37% on F and 22% on Cr, and moves the atoms mostly along c.", "The forces are those of its calculated antiferromagnetic order at 0 K.", "The remaining notes are on the crystal's structure and ground state.", "The crystal lies 25 meV per atom above another structure of this formula, one built by analogy with a form of BaCrF₅, in space group P2_12_12_1.", "In rougher runs, whose k-points may differ, another magnetic order lies only 2.7 meV per Cr above the one that is given, and has a gap in r²SCAN+U that is about 0.4 eV narrower."]}, "run_times": {"this_property": ["r²SCAN+U single point, 108 runs (spin-polarised): from 16 s (14 atoms, 96 k-points) to 69 s (28 atoms, 48 k-points) on 16 vCPUs, summing to 56 min.", "PBEsol+U single point (14 atoms, 48 k-points, spin-polarised): 13 s on 4 vCPUs (AMD EPYC).", "PBEsol+U single point (14 atoms, 196 k-points, spin-polarised): 18 s on 16 vCPUs (AMD EPYC).", "PBEsol+U relaxation (14 atoms, 48 k-points, spin-polarised, 5 steps): 14 s on 16 vCPUs (AMD EPYC).", "PBEsol+U single point with band energies, 3 runs (14 atoms, 196 k-points, spin-polarised): from 16 s (bands at 15 k-points) to 27 s (bands at 180 k-points) on 16 vCPUs (AMD EPYC), summing to 67 s.", "PBEsol+U DFPT permittivity and Born charges with their ground state (14 atoms, 75 k-points, further k-points of its own for the field's response, spin-polarised): 39 s on 16 vCPUs (AMD EPYC).", "phonopy, phonon spectrum and thermal properties from given force constants (14 atoms): 4 s on 4 vCPUs (AMD EPYC).", "phonopy, phonon density of states from given force constants (14 atoms): 2 s on 4 vCPUs (AMD EPYC).", "phonopy, phonon dispersion from given force constants (14 atoms): 1 s on 4 vCPUs (AMD EPYC).", "Together these used 16 vCPU-hours."]}}